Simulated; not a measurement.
{"formula": "Fr3Ca2H7", "space_group": "I4/mmm", "property": "refractive index and optical absorption", "method": {"name": "r²SCAN by independent particles, moved to HSE06's gap, without excitons, local fields, phonons or spin–orbit coupling", "program": "dft", "known_error": "In our tests on 54 crystals with direct gaps over 1.2 eV, it missed the refractive index measured below the gap by 3% on average, while Abbe numbers were about a quarter too high, and absorption near the edge was often only half the measured."}, "notes": ["The onsets share the error of HSE06's gap. In our tests on 150 semiconductors to which it gave 1 to 4 eV, HSE06 missed the measured gap by 0.3 eV on average, and was up to about 1 eV too narrow in ionic ones.", "Coordinates of k are in the reciprocal axes of the conventional cell.", "The remaining notes are on the crystal's structure and ground state.", "Nearly all the compounds of Fr from which the hull is built are copies of like elements' compounds, so a missing competing phase is likelier than usual.", "The gap in r²SCAN is typically 20 to 30% too narrow, by our tests."], "structure": {"cell": {"a": 4.635, "c": 25.141}, "sites": [["Fr", "2a", 0, 0, 0], ["Fr", "4e", 0, 0, 0.1867], ["Ca", "4e", 0, 0, 0.4073], ["H", "2b", 0, 0, 0.5], ["H", "4e", 0, 0, 0.3165], ["H", "8g", 0, 0.5, 0.0936]], "relaxed_in": "r²SCAN", "starting_structure": "a guess, made by putting other elements into another crystal's structure, with its cell estimated from like compounds, by learned potentials and a fit to DFT's volumes"}, "values": {"refractive_index_at_long_wavelengths": 1.8, "electronic_permittivity": 3.24, "refractive_index_at_589_nm": 1.85, "refractive_index_at_589_nm_by_polarisation": {"across c": 1.86, "along c": 1.85}, "birefringence_at_long_wavelengths": 0.002, "birefringence_at_589_nm": 0.004, "abbe_number": 19, "onset_of_direct_absorption_at_1_per_μm_eV": 3.75, "onset_above_band_gap_eV": 0.0, "onset_of_direct_absorption_at_10_per_μm_eV": 4.43, "direct_absorption_at_589_nm_per_μm": 0, "efficiency_of_an_ideal_solar_cell_0.5_μm_thick_by_direct_absorption_percent": 0.4}, "ground_state": {"method": "r²SCAN", "program": "dft", "energy_above_hull_meV_per_atom": 5, "magnetic_order": "none"}, "notes_on_the_results": {"notes": ["Every transition is moved up by 0.58 eV, which makes the least direct gap 3.75 eV, as in HSE06. That is also its band gap.", "The transition across r²SCAN's least direct gap, at the zone-boundary point k = (0.5, 0, 0.5), is allowed: its Kane energy 2|p|²/m is 1.42 eV, as a mean over polarisations (1.9 across c and 0.46 along c).", "Some polarisation reaches 1 per μm at 3.75 eV, and at 3.84 eV all of them do, a spread of 0.09 eV. By axis, it is first reached at 3.75 eV across c and 3.84 eV along c.", "Up to 11 eV, the mean ε₂, smoothed by 0.1 eV, has peaks of 3.4 at 6.1 eV and 4.4 at 7.3 eV."]}, "run_times": {"this_property": ["HSE06 single point with band energies (12 atoms, 25 k-points, bands at 4 k-points): 10 s on 16 vCPUs (AMD EPYC).", "r²SCAN single point with independent-particle optics, 2 runs (12 atoms, 72 k-points): 10 s (1 k-point for the optics, 34 empty bands) and 60 s (61 empty bands, k·p interpolation between the k-points) on 4 vCPUs (AMD EPYC).", "Together these used 7.3 vCPU-minutes."]}}